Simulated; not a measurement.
{"formula": "Ag2Mg3I8", "space_group": "C2/m", "property": "electric field gradients and quadrupole couplings", "method": {"name": "r²SCAN+rVV10", "program": "dft", "known_error": "In our tests on 74 crystals, 83 quadrupole couplings of various elements lay typically 10% from the measured ones, and within 25% four times in five, though small ones can be far off."}, "notes": ["The gradients are for atoms at rest. Vzz is the tensor's principal value of largest size. A coupling is the size of eQVzz/h, for the isotope's tabulated quadrupole moment Q (Stone, IAEA, INDC(NDS)-0833, 2021). A site's number counts its element's sites in the structure's order.", "Spin–orbit coupling is left out, which can move the gradients at and beside I. In our tests it moved some heavy elements' by next to nothing, and Bi's in Bi₂Se₃ by over half.", "The remaining notes are on the crystal's structure and ground state.", "r²SCAN+rVV10 puts Cu's and Ag's filled d levels too high, so such a compound's gap is typically 1 to 2 eV too narrow, and can close.", "With spin–orbit coupling a gap in r²SCAN+rVV10 is usually too narrow, so it needn't be nearer the real one than the gap without."], "caution": "Some of these results are doubtful; see the notes after them.", "values": {"sites": {"Ag": {"Vzz_1e21_V_per_m2": 13.3, "asymmetry": 0.07}, "Mg1": {"Vzz_1e21_V_per_m2": 0.46, "asymmetry": 0.42, "isotope": "25Mg", "quadrupole_coupling_size_MHz": 2.21, "highest_NQR_line_MHz": 0.642}, "Mg2": {"Vzz_1e21_V_per_m2": -0.33, "asymmetry": 0.55, "isotope": "25Mg", "quadrupole_coupling_size_MHz": 1.6, "highest_NQR_line_MHz": 0.456}, "I1": {"Vzz_1e21_V_per_m2": -4.0, "asymmetry": 0.18, "Vzz_axis": "at 40° to its shortest bond (to Mg)", "isotope": "127I", "quadrupole_coupling_size_MHz": 66.6, "highest_NQR_line_MHz": 19.8}, "I2": {"Vzz_1e21_V_per_m2": -16.1, "asymmetry": 0.57, "Vzz_axis": "at 75° to its shortest bond (to Ag)", "isotope": "127I", "quadrupole_coupling_size_MHz": 268, "highest_NQR_line_MHz": 76.0}, "I3": {"Vzz_1e21_V_per_m2": -16.0, "asymmetry": 0.82, "Vzz_axis": "at 72° to its shortest bond (to Ag)", "isotope": "127I", "quadrupole_coupling_size_MHz": 265, "highest_NQR_line_MHz": 72.3}}}, "structure": {"cell": {"a": 14.65, "b": 8.618, "c": 7.437, "beta": 110.47}, "sites": [["Ag", "4i", 0.3921, 0, 0.932], ["Mg", "2a", 0, 0, 0], ["Mg", "4h", 0, 0.2481, 0.5], ["I", "4i", 0.1224, 0, 0.7536], ["I", "4i", 0.3741, 0, 0.2859], ["I", "8j", 0.121, 0.2272, 0.2644]], "relaxed_in": "r²SCAN+rVV10", "starting_structure": "a calculated one from the Alexandria database"}, "ground_state": {"method": "r²SCAN+rVV10", "program": "dft", "energy_above_hull_meV_per_atom": 25, "magnetic_order": "none"}, "notes_on_the_results": {"notes": ["By Löwdin's projections, I1's p orbital along the axis of Vzz holds 1.90 electrons, and the two across it 1.88 each on average; I2's p orbital along the axis of Vzz holds 1.91 electrons, and the two across it 1.83 each on average; I3's p orbital along the axis of Vzz holds 1.91 electrons, and the two across it 1.83 each on average. These counts move charge from anions to cations, so they compare only between sites with like neighbours, and to about 0.03 electron. In our tests an imbalance of under 0.2 electron followed the gradient poorly.", "Where the asymmetry is near 1, Vzz's sign and axis say little."]}, "run_times": {"this_property": ["r²SCAN+rVV10 single point with electric field gradients (13 atoms, 105 k-points): 17 s on 16 vCPUs (Intel Xeon).", "r²SCAN+rVV10 single point (13 atoms, 105 k-points): 24 s on 16 vCPUs (Intel Xeon).", "Together these used 11 vCPU-minutes."]}}